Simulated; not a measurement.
{"formula": "HoWB4", "space_group": "Pbam", "property": "vacancy", "of": {"defect": "B vacancy", "site": ["B", "4h", 0.114, 0.5475, 0.5], "charge": 0}, "method": {"name": "r²SCAN supercell, relaxed in a fixed cell", "program": "our DFT code", "known_error": "In 25 pure metals the vacancy's energy was 0.3 eV from the measured one on average and up to 1.1 eV off, and five vacancies other than O's in compounds with a gap were 0.2 to 1.1 eV too low; no alloy or metallic compound was checked, and of magnetic compounds only two oxides, whose O vacancies were 0.3 and 0.9 eV too high."}, "notes": ["It is in a supercell of 96 atoms that repeats every 9.4 Å.", "The 4f electrons of Ho are held in the core, so a vacancy's electrons or holes can't change their number here. If they do in the real crystal, the vacancy takes less energy.", "In the compound the chemical potential of B is at most its element's, and wherever it is lower, the vacancy costs less by as much.", "This functional tends to spread holes that may really be localised, with a distortion and a deep level, and no starting structure was made to localise a single one.", "Only the neutral defect was calculated, though in a crystal with a gap a charged one may cost less.", "An element's sites are numbered in the order in which the structure lists them.", "The values leave out spin–orbit coupling.", "The remaining notes are on the crystal's structure and ground state.", "Ho is calculated as trivalent, with its 4f electrons held in the core, so their moment and levels are left out. Its PAW file is pslibrary's, regenerated with an added f projector that was set by agreement with VASP.", "In an intermetallic compound, boride, carbide or silicide of a transition metal, the gap in r²SCAN can be too wide as well as too narrow.", "The ground state's values with spin–orbit coupling are our DFT code's without it, plus the changes that VASP finds in r²SCAN, since our DFT code can't add it with our PAW files that hold 4f electrons in the core."], "values": {"formation_energy_with_its_atom_put_in_its_element_eV": 2.83, "the_same_with_no_atom_moved_eV": 3.78, "element_as": "α-rhombohedral B (space group R-3m)", "change_of_net_moment_without_4f_moments_muB": null}, "structure": {"cell": {"a": 6.009, "b": 11.61, "c": 3.608}, "sites": [["Ho", "4g", 0.1275, 0.1493, 0], ["W", "4g", 0.1303, 0.4159, 0], ["B", "4h", 0.0236, 0.6935, 0.5], ["B", "4h", 0.114, 0.5475, 0.5], ["B", "4h", 0.1335, 0.9681, 0.5], ["B", "4h", 0.213, 0.8136, 0.5]], "relaxed_in": "r²SCAN", "starting_structure": "a calculated one from the Materials Project"}, "ground_state": {"method": "r²SCAN", "program": "our DFT code", "energy_above_hull_meV_per_atom": 0, "magnetic_order_without_4f_moments": "none"}, "notes_on_the_results": {"notes": ["Of the sites that DFT relaxed, the cheapest is B2.", "Relaxing moves the nearest atoms: 3 B by 0.13 Å outwards on average.", "It has no moment in this cell, where both spins share an odd number of electrons equally, though a lone vacancy would have at least one unpaired. The crystal's gap in r²SCAN is 0.27 eV, and the vacancy leaves 1.0 holes in the valence band or near it.", "A learned potential (PET-OMat) gave DFT its first guesses, and found no other low minimum by pushing the atoms around this vacancy. Also relaxed: B4, 0.20 eV higher (its largest move is B's 0.18 Å); B3, 1.04 eV higher (its largest move is B's 0.19 Å); B1, 1.05 eV higher (its largest move is B's 0.28 Å)."]}, "run_times": {"this_property": ["The learned potential PET-OMat, relaxations of a supercell with a vacancy (95 atoms, 4 defect positions): 68 s on 16 vCPUs (AMD EPYC).", "Our DFT code, r²SCAN relaxation in a fixed cell, 8 runs (8 k-points): from 29 s (95 atoms, 5 steps) to 94 s (95 atoms, spin-polarised, 2 steps) on 16 vCPUs, summing to 7.5 min.", "Our DFT code, r²SCAN single point, 13 runs (95 atoms): from 35 s (8 k-points, spin-polarised) to 2.5 min (36 k-points) on 16 vCPUs (Intel Xeon), summing to 14 min.", "Our DFT code, r²SCAN single point, 2 runs (24 atoms): 19 s (32 k-points) and 42 s (144 k-points) on 4 vCPUs (Intel Xeon).", "Together these used 6.1 vCPU-hours.", "Its runs, timed or not, include those on the perfect crystal, but not any shared ones behind its element's energy."]}}